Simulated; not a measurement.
{"title": "H* + H* → H₂(g), at two neighbouring top atoms (Si–H and Si–H) on H-covered Si(111)", "sort": "recombinative desorption", "process": "epitaxy on Si from the vapour, or its doping, pretreatment or contamination", "equation": "H* + H* → H₂(g)", "surface": "H-covered Si(111): unreconstructed. Each dangling bond bears H. The site is two neighbouring top atoms (Si and Si), which each bear H. In the equation, * marks a group on the surface.", "series": [{"series": "recombinative desorption, as the face changes (reaction: H* + H* → H₂(g); crystal: Si; cover of the other sites: H)", "what_changes": "the face", "here": "(111), at two neighbouring top atoms (Si–H and Si–H)"}, {"series": "recombinative desorption, as the reaction changes (crystal: Si; face: (111); cover of the other sites: H; site: two neighbouring top atoms)", "what_changes": "the reaction", "here": "H* + H* → H₂(g), at two neighbouring top atoms (Si–H and Si–H)"}, {"series": "recombinative desorption, as the crystal changes (reaction: H* + H* → H₂(g); face: (111); cover of the other sites: H; site: two neighbouring top atoms)", "what_changes": "the crystal", "here": "Si, at two neighbouring top atoms (Si–H and Si–H)"}, {"series": "recombinative desorption, as the site's atoms change (reaction: H* + H* → H₂(g); crystal: Si; face: (111); cover of the other sites: H; site: two neighbouring top atoms)", "what_changes": "the site's atoms", "here": "at two neighbouring top atoms (Si–H and Si–H)"}], "method": {"slab": "The slab has 8 atomic layers, and was built at the bulk's r²SCAN+rVV10 lattice constants. Its lowest two layers are held, as is the underside's ending of H. The top's reconstruction and cover were chosen, and weren't tested against others. For this record DFT relaxed all but the 27 held atoms of the slab's 90 (Si₇₂H₁₈), in a periodic cell of 11.53 by 11.53 Å at 120° (1.15 nm²) that is 27.5 Å high.", "dft": "Plane-wave PAW DFT in our DFT code, with a cutoff of 510 eV (around which the plane waves fade out), a 2×2 mesh of k-points shifted from Γ by 0.5 and 0.5 of a step, Gaussian smearing of 0.02 eV and a dipole correction. Each gas is one molecule in a box, at the same cutoff. Structures were converged on r²SCAN+rVV10's own forces, to 0.03 eV/Å unless a doubt says otherwise, by our optimiser, in which a learned potential only chooses the next point. Each energy is then a single point with a search for lower electronic states, magnetic ones included. The values in HSE06-D3(BJ), rev-vdW-DF2 and RPBE are such single points on r²SCAN+rVV10's structures, and not those methods' own minima or saddles. RPBE has no dispersion term, so can put a state that dispersion binds, as it does a large adsorbed molecule, far too high.", "search": "Paths were searched with the potential PET-MAD (PET-MAD-S 1.6, learned from r²SCAN without spin), with D3(BJ) added. From 1 choice of reacting atoms it relaxed 95 poses with the bonds half made, tried to climb from 1 of them to saddles, and drove the bonds from 10 other starts, and found 11 paths, repeats included. One of the lowest paths was then tried in DFT. Each saddle has a negative curvature in DFT, and was followed down on both sides. A lower path, or another reaction altogether, may exist.", "zero_point_terms": "They are harmonic, from the vibrations of 9 atoms at and around the reacting bonds, with all the others held. Each is for r²SCAN+rVV10's own states, and needn't suit a method whose value is between others."}, "known_errors": ["This sort of step missed our check against measurements. Against 6 measured barriers to the desorption of H₂ from Si, Ge and diamond, and of HCl and HBr from Ge, with zero-point terms added and the lowest of our mechanisms for each, r²SCAN+rVV10 was off by 0.33 eV on average (15% of their mean size), and too high in 4. On the same structures the error was 0.34 eV (15%) in HSE06-D3(BJ), 0.43 eV (19%) in rev-vdW-DF2, 0.49 eV (21%) in RPBE. Of 8 differences over 0.3 eV between those cases, r²SCAN+rVV10 had the right sign in 8, and was off by 0.63 eV (39%) on average. Most of the references rest on desorption peaks with an assumed prefactor, and are uncertain by about 15%. The largest misses, on diamond, are each for one mechanism. ", "In 94 random steps of this kind, a second search with two to four times the tries found a path more than 0.1 eV lower, or one with no barrier, in 6, where barriers averaged 1.0 eV. Six slower ones hadn't ended, and neither search can find a mechanism that wasn't among its routes.", "On our structures, mostly of non-metals, VASP's single points repeated 133 of r²SCAN+rVV10's barriers to 0.008 eV on average (1% of their mean size), and 159 reaction energies to 0.012 eV (1%). A finer k-mesh moved such values by under 0.01 eV on average (under 1%), and by 0.17 eV at most.", "Energies are electronic ones, extrapolated to no smearing, with no zero-point, thermal or entropy terms and no spin–orbit coupling. They hold for this slab and coverage, and the slab's size wasn't varied for this case."], "reacting_bonds": {"site_and_mechanism": "the two groups join and leave", "bonds_to_form": ["H89–H90"], "bonds_to_break": ["Si5–H89", "Si1–H90"]}, "outcome": "One saddle was found on the path.", "values": [{"quantity": "barrier", "definition": "The energy of the saddle less that of the surface before the step.", "eV": {"r²SCAN+rVV10": 2.43, "HSE06-D3(BJ)": 2.41, "rev-vdW-DF2": 2.2, "RPBE": 2.26}, "agreement": "The slab's 3 methods with dispersion span 0.23 eV, or 9% of r²SCAN+rVV10's value.", "zero_point_term_to_add_eV": {"r²SCAN+rVV10": -0.11}}, {"quantity": "reverse barrier", "definition": "The energy of the saddle less that of the path's end.", "eV": {"r²SCAN+rVV10": 0.14, "HSE06-D3(BJ)": 0.15, "rev-vdW-DF2": -0.02, "RPBE": 0.11}, "agreement": "The slab's 3 methods with dispersion lie on both sides of zero, and span 0.17 eV, or 121% of r²SCAN+rVV10's value.", "zero_point_term_to_add_eV": {"r²SCAN+rVV10": 0.01}}, {"quantity": "largest rise", "definition": "Each method's own largest rise from one state to a later one, between the reactants and the products, among the states that it calculated. In r²SCAN+rVV10 it's from the surface before the step to the saddle.", "eV": {"r²SCAN+rVV10": 2.43, "HSE06-D3(BJ)": 2.41, "rev-vdW-DF2": 2.28, "RPBE": 2.26}, "agreement": "The slab's 3 methods with dispersion span 0.15 eV, or 6% of r²SCAN+rVV10's value.", "zero_point_term_to_add_eV": {"r²SCAN+rVV10": -0.11}}, {"quantity": "reaction energy", "definition": "The energy of the products apart less that of the surface before the step. It's negative where the step releases energy. The surface after is the lowest of 3 relaxed forms.", "eV": {"r²SCAN+rVV10": 2.32, "HSE06-D3(BJ)": 2.33, "rev-vdW-DF2": 2.28, "RPBE": 2.11}, "agreement": "The slab's 3 methods with dispersion agree on the sign, and span 0.05 eV, or 2% of r²SCAN+rVV10's value. RPBE, without dispersion, has the same sign as r²SCAN+rVV10.", "zero_point_term_to_add_eV": {"r²SCAN+rVV10": -0.16}}, {"quantity": "reaction energy before anything leaves", "definition": "The energy of the path's end less that of the surface before the step.", "eV": {"r²SCAN+rVV10": 2.28, "HSE06-D3(BJ)": 2.26, "rev-vdW-DF2": 2.22, "RPBE": 2.16}, "agreement": "The slab's 3 methods with dispersion agree on the sign, and span 0.06 eV, or 3% of r²SCAN+rVV10's value. RPBE, without dispersion, has the same sign as r²SCAN+rVV10.", "zero_point_term_to_add_eV": {"r²SCAN+rVV10": -0.12}}, {"quantity": "desorption energy of what leaves", "definition": "The energy of the products apart less that of the path's end. It includes the surface's relaxation afterwards, and no barrier to it was searched for.", "eV": {"r²SCAN+rVV10": 0.03, "HSE06-D3(BJ)": 0.07, "rev-vdW-DF2": 0.06, "RPBE": -0.04}, "agreement": "The slab's 3 methods with dispersion agree on the sign, and span 0.04 eV.", "zero_point_term_to_add_eV": {"r²SCAN+rVV10": -0.03}}], "rate_constants": {"about": "log₁₀ of rates in s⁻¹ over one saddle at one site, by harmonic transition-state theory. Each takes its method's energies, and r²SCAN+rVV10's quantum vibrations of the atoms that the zero-point terms cover, with those under 50 cm⁻¹ raised to that. The spread is that of the methods with dispersion. It isn't the whole error, since tunnelling, other paths, anharmonic motion and the other atoms' entropy are left out. None is given where a barrier is too low for the theory, or from a molecule that the method binds by under 3kT. They haven't been checked against measurements, and aren't rates of growth or etching.", "tables": [{"of": "From the surface before the step over the saddle.", "rates": [{"celsius": 400, "log10_per_second": {"r²SCAN+rVV10": -3.8, "HSE06-D3(BJ)": -3.7, "rev-vdW-DF2": -2.1, "RPBE": -2.6}, "spread_in_decades": 1.7}, {"celsius": 600, "log10_per_second": {"r²SCAN+rVV10": 0.2, "HSE06-D3(BJ)": 0.3, "rev-vdW-DF2": 1.6, "RPBE": 1.2}, "spread_in_decades": 1.4}, {"celsius": 800, "log10_per_second": {"r²SCAN+rVV10": 2.8, "HSE06-D3(BJ)": 2.9, "rev-vdW-DF2": 3.9, "RPBE": 3.6}, "spread_in_decades": 1.1}, {"celsius": 1000, "log10_per_second": {"r²SCAN+rVV10": 4.6, "HSE06-D3(BJ)": 4.7, "rev-vdW-DF2": 5.5, "RPBE": 5.2}, "spread_in_decades": 0.9}]}]}, "states": {"about": "All of these are r²SCAN+rVV10's, unless a key names another method. An atom's number is its place in the cell, and a bonded neighbour is any atom within about 1.3 times the sum of the covalent radii, which at a saddle can be a mere contact. Energies count from the surface before the step, with any arriving gas far away. An imaginary wavenumber is from DFT's curvature along a direction that the optimiser's model gave, so its size is a lower limit. Stiff vibrations are the harmonic ones above 1300 cm⁻¹, of the atoms around the reacting bonds alone. Bader's charges are left out where their basins were doubtful, and on a slab with covalent bonds between like atoms, where their signs can mislead. Löwdin's are on another scale, and are too positive by the electrons that their orbitals miss, as their mean shows. Atoms' moments are Hirshfeld's. A slab's gap and edges are those of the whole thin slab at its k-points, surface states and underside included, so they aren't the material's own. Those points omit Γ, so they can overstate even the slab's gap, and serve only to compare states. Where a molecule has no bound empty level, its LUMO is a state of its box. The dipole is the whole cell's, and is positive where its positive end is on top.", "in_order": [{"state": "the surface before the step", "is": "a minimum", "energy_eV": 0.0, "lengths_Å": {"H89–H90": 3.84, "Si5–H89": 1.5, "Si1–H90": 1.5}, "stiff_vibrations_per_cm": [2143, 2146], "bonded_neighbours_Å": {"Si1": "H90 1.50, Si10 2.35, Si14 2.35, Si13 2.35", "Si5": "H89 1.50, Si14 2.35, Si18 2.35, Si17 2.35", "H89": "Si5 1.50", "H90": "Si1 1.50"}, "loewdin_charges_e": {"Si1": 0.15, "Si5": 0.15, "H89": -0.05, "H90": -0.05, "mean of all atoms": 0.04}, "gap_eV": {"r²SCAN+rVV10": 1.26, "HSE06-D3(BJ)": 1.67}, "band_edges_from_the_vacuum_eV": {"r²SCAN+rVV10": {"highest_filled": -4.99, "lowest_empty": -3.74}, "HSE06-D3(BJ)": {"highest_filled": -5.22, "lowest_empty": -3.54}}, "dipole_e_Å": 0.0}, {"state": "the path's start", "is": "a minimum", "energy_eV": 0.0, "lengths_Å": {"H89–H90": 3.84, "Si5–H89": 1.5, "Si1–H90": 1.5}}, {"state": "the saddle", "is": "a saddle", "energy_eV": 2.43, "lengths_Å": {"H89–H90": 0.83, "Si5–H89": 2.19, "Si1–H90": 2.19}, "angles_deg": {"Si5–H89–H90": 132, "Si1–H90–H89": 132}, "imaginary_wavenumber_per_cm": 484, "stiff_vibrations_per_cm": [2679], "bonded_neighbours_Å": {"Si1": "Si14 2.32, Si13 2.34, Si10 2.35", "Si5": "Si14 2.32, Si17 2.34, Si18 2.35", "H89": "H90 0.83", "H90": "H89 0.83"}, "loewdin_charges_e": {"Si1": 0.03, "Si5": 0.03, "H89": 0.01, "H90": 0.01, "mean of all atoms": 0.04}, "moments_muB": {"cell": 0.0, "Si1": 0.3, "Si5": -0.3}, "gap_eV": {"r²SCAN+rVV10": 0.98, "HSE06-D3(BJ)": 1.37}, "dipole_e_Å": -0.04}, {"state": "the path's end", "is": "a minimum", "energy_eV": 2.28, "lengths_Å": {"H89–H90": 0.75, "Si5–H89": 3.13, "Si1–H90": 3.12}, "stiff_vibrations_per_cm": [4338], "bonded_neighbours_Å": {"Si1": "Si10 2.32, Si14 2.33, Si13 2.33", "Si5": "Si18 2.32, Si14 2.33, Si17 2.33", "H89": "H90 0.75", "H90": "H89 0.75"}, "loewdin_charges_e": {"Si1": 0.03, "Si5": 0.03, "H89": 0.03, "H90": 0.03, "mean of all atoms": 0.04}, "moments_muB": {"cell": 0.0, "Si1": 0.55, "Si5": -0.55}, "gap_eV": {"r²SCAN+rVV10": 1.06, "HSE06-D3(BJ)": 1.43}, "dipole_e_Å": -0.02}, {"state": "the surface after the step", "is": "a minimum", "bonded_neighbours_Å": {"Si1": "Si10 2.33, Si14 2.33, Si13 2.33", "Si5": "Si18 2.33, Si14 2.33, Si17 2.33"}, "loewdin_charges_e": {"Si1": 0.03, "Si5": 0.03, "mean of all atoms": 0.04}, "moments_muB": {"cell": 0.0, "Si1": -0.58, "Si5": 0.58}, "gap_eV": {"r²SCAN+rVV10": 1.05, "HSE06-D3(BJ)": 1.42}, "band_edges_from_the_vacuum_eV": {"r²SCAN+rVV10": {"highest_filled": -5.02, "lowest_empty": -3.98}, "HSE06-D3(BJ)": {"highest_filled": -5.24, "lowest_empty": -3.82}}, "dipole_e_Å": -0.02}, {"state": "the leaving gas", "is": "a molecule of H₂", "lengths_Å": {"H89–H90": 0.74}, "stiff_vibrations_per_cm": [4433], "bonded_neighbours_Å": {"H89": "H90 0.74", "H90": "H89 0.74"}, "loewdin_charges_e": {"H89": 0.04, "H90": 0.04, "mean of all atoms": 0.04}, "homo_lumo_gap_eV": {"r²SCAN+rVV10": 10.91, "HSE06-D3(BJ)": 11.49}}]}, "structures": {"about": "Positions in Å of the reacting groups and the atoms that hold them, with the vacuum along +z. The slab is periodic in its plane, so two bonded atoms may be printed a cell apart. The minima and saddles are r²SCAN+rVV10's.", "the path's start": "Si1 0.00 2.22 17.66; Si5 1.92 5.55 17.66; Si10 0.00 0.00 16.90; Si13 -1.92 3.33 16.90; Si14 1.92 3.33 16.90; Si17 0.00 6.66 16.90; Si18 3.85 6.66 16.90; H89 1.92 5.54 19.16; H90 0.00 2.22 19.16", "the saddle": "Si1 0.05 2.26 17.62; Si5 1.91 5.49 17.62; Si10 0.01 0.01 16.95; Si13 -1.91 3.33 16.91; Si14 1.95 3.31 16.82; Si17 0.01 6.64 16.91; Si18 3.84 6.65 16.95; H89 0.95 4.37 19.23; H90 0.54 3.65 19.23", "the path's end": "Si1 0.00 2.20 17.59; Si5 1.94 5.56 17.59; Si10 0.00 -0.02 16.90; Si13 -1.92 3.33 16.91; Si14 1.93 3.33 16.93; Si17 0.00 6.66 16.91; Si18 3.86 6.66 16.90; H89 0.94 4.32 20.28; H90 0.57 3.68 20.29"}, "run_times": ["relaxations with the learned potential PET-MAD and D3(BJ) (90 atoms): 19 s on 8 vCPUs (AMD EPYC).", "search for the step's paths with the learned potential PET-MAD and D3(BJ) (90 atoms): 642 s on 16 vCPUs (AMD EPYC).", "r²SCAN+rVV10 relaxation in our DFT code, with the learned potential PET-MAD choosing the steps, 6 runs (88 to 90 atoms): 29 to 411 s each on 16 vCPUs (AMD EPYC).", "r²SCAN+rVV10 single point in our DFT code, with a search for lower electronic states, 10 runs (88 to 90 atoms): 64 to 341 s each on 16 vCPUs (AMD EPYC).", "r²SCAN+rVV10 search for saddles and their ends in our DFT code, with the learned potential PET-MAD choosing the steps (90 atoms): 773 s on 16 vCPUs (AMD EPYC).", "r²SCAN+rVV10 relaxation of a molecule in our DFT code, with the learned potential PET-MAD choosing the steps (2 atoms): 35 s on 8 vCPUs (Intel Xeon).", "r²SCAN+rVV10 single point of a molecule in our DFT code, with a search for lower electronic states (2 atoms): 18 s on 8 vCPUs (Intel Xeon).", "rev-vdW-DF2 single point of a molecule in our DFT code, with a search for lower electronic states (2 atoms): 24 s on 8 vCPUs (Intel Xeon).", "RPBE single point of a molecule in our DFT code, with a search for lower electronic states (2 atoms): 12 s on 8 vCPUs (Intel Xeon).", "HSE06-D3(BJ) single point of a molecule in our DFT code, with a search for lower electronic states (2 atoms): 26 s on 8 vCPUs (Intel Xeon).", "rev-vdW-DF2 single point in our DFT code, with a search for lower electronic states (90 atoms): 35 s on 16 vCPUs (AMD EPYC).", "RPBE single point in our DFT code, with a search for lower electronic states (90 atoms): 25 s on 16 vCPUs (AMD EPYC).", "HSE06-D3(BJ) single point in our DFT code, with a search for lower electronic states (90 atoms): 243 s on 16 vCPUs (AMD EPYC).", "rev-vdW-DF2 single points on 3 structures in our DFT code, with a search for lower electronic states (90 atoms): 385 s on 16 vCPUs (AMD EPYC).", "RPBE single points on 3 structures in our DFT code, with a search for lower electronic states (90 atoms): 209 s on 16 vCPUs (AMD EPYC).", "HSE06-D3(BJ) single points on 3 structures in our DFT code, with a search for lower electronic states (90 atoms): 85 s on one H200.", "r²SCAN+rVV10 force constants by finite differences in our DFT code, 4 runs (88 to 90 atoms): 311 to 1,900 s each on 16 vCPUs (AMD EPYC).", "r²SCAN+rVV10 force constants by finite differences in our DFT code (2 atoms): 44 s on 8 vCPUs (Intel Xeon)."]}